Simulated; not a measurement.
{"formula": "KTlO", "space_group": "C2/m", "property": "Seebeck coefficient against doping and temperature", "of": {"carriers": "holes"}, "method": {"name": "Boltzmann equation at a constant relaxation time, on HSE06's bands with spin–orbit coupling, as our own script fitted them to its levels and r²SCAN's", "program": "The DFT code and BoltzTraP2 26.3.1", "known_error": "In our only tests with gaps over 1 eV in r²SCAN, on three oxides and TiCoSb, whose gaps reach 2.2 eV, it fell short of all 14 measured coefficients, typically by a third."}, "notes": ["BoltzTraP2 interpolated the bands from 400 k-points that symmetry leaves distinct, and misses further points near the edges by about 1 meV.", "Each mass is that of one parabolic band with as many holes and the same conductivity or Seebeck coefficient.", "The values without an axis are for grains of all orientations side by side. In so low a symmetry the axes are the conductivity's principal ones, which are found anew at each doping and temperature.", "While one sign of carrier conducts, the coefficient depends on how the relaxation time changes with energy, and not on its length. The second set of values has scattering in proportion to the density of states, which in doped crystals missed measurements by more, nearly always falling short, and sometimes had the wrong sign.", "The highest power factor is sought among the dopings of 10¹⁷ to 10²¹ per cm³ that give the coefficient the carriers' own sign, and leave the Fermi level within 0.5 eV of the gap.", "Doping only moves the Fermi level in the static crystal's bands, which is crude at 10²¹ per cm³. Phonon drag and polarons are left out, and whether the crystal can be so doped or so heated isn't calculated.", "The remaining notes are on the crystal's structure and ground state.", "The gap in r²SCAN is typically 20 to 30% too narrow, by our tests."], "caution": "Some of these results are doubtful; see the notes after them.", "structure": {"cell": {"a": 12.985, "b": 3.622, "c": 6.254, "beta": 106.86}, "sites": [["K", "4i", 0.1299, 0, 0.3473], ["Tl", "4i", 0.3621, 0, 0.1519], ["O", "4i", 0.2503, 0, 0.7837]], "relaxed_in": "r²SCAN", "starting_structure": "a measured one from the Crystallography Open Database"}, "values": {"net_doping_per_cm3": [1e+18, 1e+19, 1e+20, 1e+21], "seebeck_coefficient_microvolt_per_K": {"300 K": [607, 410, 219, 71], "600 K": [697, 499, 303, 125], "900 K": [744, 546, 349, 160]}, "seebeck_coefficient_with_scattering_by_density_of_states_microvolt_per_K": {"300 K": [554, 357, 170, 47], "600 K": [645, 447, 253, 88], "900 K": [697, 499, 302, 122]}, "seebeck_coefficient_by_axis_microvolt_per_K": {"best conducting": {"300 K": [603, 405, 214, 69], "600 K": [693, 495, 300, 125], "900 K": [744, 546, 349, 162]}, "second": {"300 K": [607, 410, 219, 68], "600 K": [693, 494, 298, 117], "900 K": [736, 537, 340, 149]}, "third": {"300 K": [619, 421, 230, 79], "600 K": [710, 512, 315, 134], "900 K": [755, 557, 359, 168]}}, "conductivity_over_relaxation_time_1e18_per_ohm_m_s": {"300 K": [0.02, 0.2, 1.9, 17], "600 K": [0.018, 0.18, 1.8, 16], "900 K": [0.017, 0.17, 1.6, 15]}, "conductivity_over_relaxation_time_by_axis_1e18_per_ohm_m_s": {"best conducting": {"300 K": [0.029, 0.29, 2.9, 24], "600 K": [0.026, 0.26, 2.6, 23], "900 K": [0.024, 0.24, 2.3, 22]}, "second": {"300 K": [0.018, 0.18, 1.8, 16], "600 K": [0.016, 0.16, 1.6, 14], "900 K": [0.014, 0.14, 1.4, 13]}, "third": {"300 K": [0.012, 0.12, 1.2, 12], "600 K": [0.012, 0.12, 1.2, 12], "900 K": [0.012, 0.12, 1.2, 11]}}, "undoped_seebeck_coefficient_microvolt_per_K": {"900 K": -611}, "undoped_seebeck_coefficient_with_scattering_by_density_of_states_microvolt_per_K": {"900 K": -999}, "undoped_seebeck_coefficient_by_axis_microvolt_per_K": {"best conducting": {"900 K": -776}, "second": {"900 K": -409}, "third": {"900 K": -620}}, "undoped_conductivity_over_relaxation_time_1e18_per_ohm_m_s": {"900 K": 0.00011}, "undoped_conductivity_over_relaxation_time_by_axis_1e18_per_ohm_m_s": {"best conducting": {"900 K": 0.00013}, "second": {"900 K": 0.00011}, "third": {"900 K": 9.8e-05}}, "undoped_carriers_of_each_sign_per_cm3": {"900 K": 1500000000000000.0}, "fermi_level_below_the_valence_band_top_eV": {"300 K": [-0.12, -0.06, 0.01, 0.14], "600 K": [-0.29, -0.17, -0.05, 0.12], "900 K": [-0.49, -0.31, -0.13, 0.09]}, "conductivity_mass_in_electron_masses": {"300 K": [1.4, 1.4, 1.4, 1.6], "600 K": [1.6, 1.6, 1.6, 1.7], "900 K": [1.7, 1.7, 1.7, 1.8]}, "seebeck_mass_in_electron_masses": {"300 K": [2.4, 2.4, 2.4, 2.4], "600 K": [2.4, 2.4, 2.4, 2.4], "900 K": [2.3, 2.3, 2.3, 2.2]}, "highest_power_factor_over_relaxation_time_1e10_W_per_m_K2_s": {"300 K": 11, "600 K": 26, "900 K": 39}, "doping_at_that_power_factor_per_cm3": {"300 K": 3e+20, "600 K": 7e+20, "900 K": 9e+20}, "seebeck_coefficient_at_that_power_factor_microvolt_per_K": {"300 K": 138, "600 K": 152, "900 K": 166}, "gap_of_these_bands_eV": 1.84}, "ground_state": {"method": "r²SCAN", "program": "dft", "energy_above_hull_meV_per_atom": 0, "magnetic_order": "none"}, "notes_on_the_results": {"notes": ["The bands are r²SCAN's, corrected by a fit to HSE06's own levels at 57 k-points. Near the edges the fit misses a point that is left out of it by about 1 meV, on average.", "The bands have a gap of 1.84 eV, against a gap of 1.49 eV in r²SCAN with spin–orbit coupling.", "Within 0.3 eV of their top, the valence bands have maxima at a point near k = (0, 0.39, 0) (2 valleys). Here k is in the reciprocal axes of the conventional cell. Valleys with a barrier of under 15 meV between them count as one.", "The undoped values hang on the gap, and the coefficient above all on the assumption that electrons and holes have the same relaxation time. At 900 K they hold only for a perfect crystal, since a real one's defects can outnumber so few carriers. At 900 K the coefficient can be tens of μV/K off, since the sums count no state over 18 kT from the Fermi level. At 300 and 600 K the gap is too wide for the sums to give them."]}, "run_times": {"this_property": ["r²SCAN+SOC single point with band energies, 6 runs (6 atoms, 80 k-points): from 4 s (bands at 25 k-points) to 20 s (bands at 131 k-points) on 16 vCPUs (AMD EPYC), summing to 68 s.", "r²SCAN+SOC single point with band energies (6 atoms, 80 k-points, bands at 10 k-points): 15 s on 4 vCPUs (AMD EPYC).", "Gaussian-process model of a hybrid's correction to the bands, 3 runs: 1 s each on 4 vCPUs (Intel Xeon), summing to 3 s.", "HSE06+SOC single point with band energies, 2 runs (6 atoms, 72 k-points, light settings): 50 s (bands at 18 k-points) and 51 s (bands at 14 k-points) on 16 vCPUs (AMD EPYC).", "BoltzTraP2, band interpolation and Boltzmann transport (6 atoms, 3 bands, 400 irreducible k-points): 4 s on 4 vCPUs (Intel Xeon).", "BoltzTraP2, band interpolation and search for valleys (6 atoms, 3 bands, 400 irreducible k-points): 3 s on 4 vCPUs (Intel Xeon).", "Together these used 47 vCPU-minutes."]}}